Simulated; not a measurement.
{"formula": "PuIBrF", "space_group": "R3m", "property": "band gap", "method": {"name": "HSE06, without phonons or spin–orbit coupling", "program": "dft", "known_error": "We have no test on such magnets, and in our tests on four magnetic dioxides of actinides HSE06 missed the measured gap by 0.3 eV on average."}, "notes": ["The least direct gap is taken within one spin.", "Spin–orbit coupling, which is left out, splits a partly filled f shell, and may change this gap markedly.", "Coordinates of k are in the reciprocal axes of the conventional cell.", "The remaining notes are on the crystal's structure and ground state.", "A partly filled 5f shell has several states in r²SCAN, and a calculation can end in one that is up to 0.1 eV per atom above the lowest, with another gap and another ranking of the magnetic orders.", "r²SCAN puts the filled 5f levels of plutonium too high and the empty ones too low, so the real gap may be much wider than r²SCAN's, as it was by 1.5 to 2 eV in our tests of three dioxides.", "r²SCAN+rVV10 can choose the wrong magnetic order, or give one to a crystal that really has none."], "caution": "The crystal's structure or ground state is in some doubt; see the notes after the results.", "structure": {"cell": {"a": 4.16, "c": 22.136}, "sites": [["Pu", "3a", 0, 0, 0], ["I", "3a", 0, 0, 0.2335], ["Br", "3a", 0, 0, 0.4192], ["F", "3a", 0, 0, 0.6663]], "relaxed_in": "r²SCAN+rVV10", "starting_structure": "a calculated one from the Alexandria database"}, "values": {"band_gap_eV": 2.65, "gap_type": "indirect, but nearly direct", "valence_top_at": "zone-boundary point k = (0, 0, 1.5)", "conduction_bottom_at": "Γ", "least_direct_gap_eV": 2.68, "least_direct_gap_at": "Γ", "band_gap_with_spin_orbit_eV": null}, "ground_state": {"method": "r²SCAN+rVV10", "program": "dft", "energy_above_hull_meV_per_atom": 0, "band_gap_eV": 0.55, "band_gap_with_spin_orbit_eV": 0.47, "magnetic_order": "ferromagnetic", "kind_of_order_is_decided_in_this_method": false}, "notes_on_the_results": {"notes": ["Both edges belong to the majority spin.", "HSE06 with spin–orbit coupling isn't set up here for magnets. The change that the coupling makes in r²SCAN+rVV10 would leave a gap of 2.57 eV, but what it does to this partly filled shell there needn't hold in HSE06.", "The remaining notes are on the crystal's structure and ground state.", "The ground state's moments on plutonium are the spins alone, without the orbital moments that spin–orbit coupling brings. The real moments on plutonium, and their order, may be quite different, or they may vanish.", "The magnetic order is undecided, since an order that lay near or below parallel spins in rougher runs has no final run on this structure.", "A distortion to a lower symmetry strains the crystal by up to 0.4% and shifts atoms by up to 0.02 Å, which is averaged out in the structure that is given."]}, "run_times": {"this_property": ["HSE06 single point with band energies, 2 runs (4 atoms, 64 k-points, bands at 7 k-points, spin-polarised): 3.9 to 11 min each on 16 vCPUs (AMD EPYC).", "PBEsol+U single point, 2 runs (4 atoms, 24 k-points, spin-polarised): 12 s each on 4 vCPUs (Intel Xeon).", "PBEsol+U search for the lowest filling of the orbitals (4 atoms, 24 k-points, spin-polarised, light settings): 72 s on 4 vCPUs (Intel Xeon).", "Together these used 4.1 vCPU-hours."]}}